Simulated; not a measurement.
{"material": "amorphous SiO₂/largely crystalline HfO₂ with an oxide layer of 75% Pb and 25% Cs", "family": "dipole layers between amorphous silica and largely crystalline hafnia", "design": {"dopant": "Cs", "codopant": "Pb", "share": 75}, "added_cations_1e14_per_cm2": {"Cs": 1.81, "Pb": 5.44}, "method": "Learned potentials made this structure. NEP89 quenched the two films, and PET-MAD relaxed them, and then, with every mass set to 25 u, melted the middle of the stack at 5000 K, held it at 3200 K for 4.5 ps, cooled it to 1400 K in 9 ps and then to 100 K, and relaxed it. r²SCAN at 500 eV (PAW, Γ point, dipole correction) then relaxed it for up to 12 steps, towards 0.12 eV/Å. Atoms tagged 0 stayed where the potentials put them, and those tagged 2 moved as one body. The undoped stacks' and crystalline oxides' values were calculated beforehand in the DFT code, with the same PAW files. A threshold shift is the vacuum step of a blank, which is the same stack with a layer of HfO₂, less this stack's.", "check_against_measurements": "This method missed its check: for six elements, differences between mean shifts were 0.32 V off, where 0.25 was allowed and predicting no change gives 0.44. That supports a large change's direction, and not its size. The other quantities are unchecked. No measured shift was compared for Cs. No measured shift was compared for Pb.", "limits": "There is no silicon channel, gate metal or fixed charge, and the layer was put at the interface by hand. The potentials have no explicit long-range electrostatics. PET-MAD's energies favour large dipoles more than r²SCAN's do, so it probably exaggerates differences between layers. The slab's free faces can set its gap. The melt's height is fixed by an assumed volume for each oxide, which the added thickness mostly repeats.", "note": "This is one small glass. Its step scatters from glass to glass by 0.6 to 1.2 V, depending on the layer, so only the mean of many is a prediction. A state's shares are as the DFT code divides it among the atoms, and another division would give other shares.", "zero_of_the_shifts": "The blank only adds HfO₂ to HfO₂, which should shift nothing, yet its vacuum step lies 0.26 ± 0.05 V from that of the stack with no layer, for an unknown cause. So the zero of these shifts is unsure by about that much, and those from the blank were mostly more negative than the measured ones.", "threshold_shift_of_all_cells_V": {"mean": -1.32, "standard_error": 0.08, "cells": 127, "mean_from_the_stack_with_no_layer": -1.052}, "r2SCAN": {"vacuum_step_hafnia_less_silica_eV": -1.542, "slab_gap_eV": 3.445, "highest_filled_state_shares": {"O": 0.85, "Si": 0.03, "Hf": 0.0, "Cs": 0.0, "Pb": 0.11}, "lowest_empty_state_shares": {"O": 0.33, "Si": 0.01, "Hf": 0.04, "Cs": 0.06, "Pb": 0.57}, "threshold_shift_V": 0.515, "largest_force_left_eV_per_angstrom": 0.088, "dopants": {"Cs": {"effective_coordination_number": 6.19, "oxygen_bond_angstrom": 3.22, "share_of_its_oxygens_on_Si": 0.6, "share_of_its_oxygens_on_Hf": 0.47}, "Pb": {"effective_coordination_number": 3.0, "oxygen_bond_angstrom": 2.298, "share_of_its_oxygens_on_Si": 0.53, "share_of_its_oxygens_on_Hf": 0.47}}, "Si_O_Si_bridges": 43, "oxygens_on_one_Si": 10, "O_O_bonds": 0}, "structure_from_the_learned_potentials": {"cell_angstrom": [10.5, 10.5, 30.0], "elements": "O Si O Si O O O O O O Si O Si O O O O Si O Si O O O Si O O Si O O O O Si Si Si O O Si O Si O O O O O O O Si Si Si O Si O Si Si O Si O O O O Si O Si Si O O O O O O Si O O Hf O O O O O O O Hf O O Hf O O Hf Hf Hf Hf O O O O O Hf O O O O O Hf O Hf Hf Hf O Hf O Hf Hf O O O Hf O Hf Hf O O O O Hf O O O O O O Hf O O Hf O O Hf O O Hf Hf O O O Cs Pb O O O Pb Pb Pb O O Pb O Pb Cs O", "tags": "100011000101101101011011100110011111000111001110001001111000010000000100112112122211122211122211212112212121122112112112212212222112221121122211111111111111111", "positions_angstrom": [[1.554, 4.01, 9.45], [8.499, 0.38, 6.503], [6.005, 5.307, 8.095], [9.253, 5.872, 7.038], [7.202, 1.838, 12.322], [6.638, 3.489, 10.224], [2.183, 1.842, 8.284], [8.112, 10.235, 7.946], [0.698, 2.908, 6.364], [6.151, 9.045, 9.413], [9.8, 2.844, 7.211], [9.938, 6.268, 10.801], [1.047, 2.435, 9.306], [5.594, 0.103, 7.477], [2.655, 3.729, 11.784], [2.999, 1.317, 15.29], [1.512, 9.627, 7.953], [6.38, 8.243, 10.796], [10.091, 1.973, 8.547], [9.022, 7.286, 9.898], [4.254, 4.203, 9.648], [7.318, 10.379, 5.491], [6.968, 1.023, 9.735], [2.845, 4.508, 10.348], [4.454, 5.273, 16.726], [7.854, 5.862, 6.206], [1.434, 7.113, 6.189], [0.42, 0.605, 15.404], [2.876, 8.506, 9.879], [1.994, 0.681, 5.923], [9.397, 4.352, 7.577], [0.62, 9.507, 15.722], [1.495, 1.838, 15.103], [1.21, 3.068, 12.162], [1.59, 8.74, 14.634], [6.805, 9.252, 11.988], [5.011, 2.874, 6.288], [5.503, 6.865, 5.988], [4.252, 7.87, 5.996], [9.465, 8.796, 9.997], [7.488, 7.083, 10.519], [0.894, 2.013, 10.889], [9.069, 6.907, 8.302], [4.816, 9.271, 5.28], [0.871, 6.623, 13.08], [4.976, 7.481, 11.218], [10.138, 5.801, 12.353], [2.5, 8.381, 8.344], [2.096, 2.129, 6.679], [8.59, 2.023, 6.481], [3.362, 7.545, 11.071], [5.71, 4.23, 5.707], [5.738, 3.947, 8.972], [1.24, 8.217, 13.105], [0.081, 4.219, 12.284], [6.407, 1.982, 10.919], [2.732, 8.219, 12.404], [1.685, 7.072, 7.808], [0.053, 6.23, 6.07], [9.991, 10.393, 6.197], [1.025, 9.971, 6.422], [8.839, 6.04, 13.269], [6.66, 10.376, 8.659], [6.28, 5.552, 6.494], [3.852, 8.416, 7.463], [5.303, 1.534, 5.406], [3.381, 3.003, 6.254], [5.571, 2.79, 7.833], [1.128, 8.597, 5.594], [1.204, 3.066, 16.134], [5.718, 0.02, 5.854], [2.946, 6.941, 5.503], [1.27, 5.361, 21.095], [9.964, 1.228, 20.62], [6.442, 9.206, 22.9], [6.274, 5.234, 18.879], [0.158, 4.559, 18.517], [6.439, 3.959, 22.901], [7.238, 7.528, 18.654], [8.192, 3.633, 24.712], [8.192, 8.884, 24.713], [4.69, 5.073, 23.195], [1.224, 10.472, 20.957], [0.024, 9.112, 12.646], [10.098, 4.386, 20.404], [9.94, 9.207, 22.897], [1.198, 1.191, 24.66], [8.19, 10.322, 23.187], [8.253, 9.058, 19.499], [4.794, 3.897, 19.317], [6.735, 6.496, 20.547], [9.944, 1.232, 22.706], [4.692, 1.191, 24.659], [2.938, 3.96, 22.902], [8.957, 2.78, 20.062], [6.345, 10.071, 19.162], [4.692, 10.321, 23.188], [4.496, 2.518, 20.8], [1.189, 3.631, 24.72], [2.978, 0.123, 18.958], [9.845, 0.059, 18.996], [6.441, 6.483, 22.71], [2.94, 7.737, 24.292], [8.117, 0.245, 20.99], [2.94, 2.484, 24.287], [5.927, 6.533, 17.306], [9.941, 2.486, 24.288], [1.076, 2.584, 20.521], [1.913, 4.346, 17.573], [1.186, 8.884, 24.714], [1.191, 5.071, 23.194], [1.075, 9.339, 19.045], [1.55, 6.081, 16.667], [2.943, 1.237, 22.7], [6.157, 2.395, 18.921], [3.045, 6.38, 20.623], [4.686, 3.631, 24.716], [4.479, 9.1, 19.3], [2.797, 1.468, 20.552], [9.944, 3.956, 22.901], [8.184, 1.194, 24.657], [2.524, 8.092, 19.702], [1.197, 6.443, 24.664], [1.19, 10.323, 23.187], [8.317, 5.229, 21.003], [2.945, 6.487, 22.708], [2.939, 9.211, 22.905], [9.94, 6.483, 22.71], [8.193, 6.443, 24.665], [10.056, 8.012, 18.978], [6.226, 1.171, 20.487], [6.439, 1.233, 22.701], [4.692, 8.88, 24.713], [6.442, 7.735, 24.292], [1.444, 9.344, 17.11], [4.91, 7.582, 20.454], [9.941, 7.739, 24.289], [4.59, 10.487, 21.007], [4.648, 8.133, 17.514], [6.439, 2.486, 24.285], [8.193, 5.073, 23.192], [4.691, 6.44, 24.669], [7.059, 6.677, 15.755], [4.769, 5.172, 21.052], [8.625, 2.468, 17.025], [5.54, 0.392, 13.056], [3.261, 2.787, 18.323], [1.238, 2.244, 13.537], [3.096, 5.183, 19.061], [9.772, 6.682, 17.12], [3.268, 6.992, 15.682], [9.374, 10.476, 11.301], [7.931, 8.035, 21.053], [2.79, 6.077, 10.726], [8.125, 7.971, 14.172], [4.896, 1.54, 11.287], [4.195, 1.145, 17.076], [6.2, 4.799, 13.075], [9.719, 8.699, 15.851]]}, "structure_after_r2SCAN": {"cell_angstrom": [10.5, 10.5, 30.0], "elements": "O Si O Si O O O O O O Si O Si O O O O Si O Si O O O Si O O Si O O O O Si Si Si O O Si O Si O O O O O O O Si Si Si O Si O Si Si O Si O O O O Si O Si Si O O O O O O Si O O Hf O O O O O O O Hf O O Hf O O Hf Hf Hf Hf O O O O O Hf O O O O O Hf O Hf Hf Hf O Hf O Hf Hf O O O Hf O Hf Hf O O O O Hf O O O O O O Hf O O Hf O O Hf O O Hf Hf O O O Cs Pb O O O Pb Pb Pb O O Pb O Pb Cs O", "tags": "100011000101101101011011100110011111000111001110001001111000010000000100112112122211122211122211212112212121122112112112212212222112221121122211111111111111111", "positions_angstrom": [[1.538, 3.978, 9.478], [8.499, 0.38, 6.503], [6.005, 5.307, 8.095], [9.253, 5.872, 7.038], [7.38, 1.837, 12.269], [6.666, 3.502, 10.212], [2.183, 1.842, 8.284], [8.112, 10.235, 7.946], [0.698, 2.908, 6.364], [6.185, 9.037, 9.424], [9.8, 2.844, 7.211], [9.879, 5.996, 10.754], [1.044, 2.402, 9.303], [5.594, 0.103, 7.477], [2.68, 3.667, 11.779], [3.376, 0.83, 15.002], [1.512, 9.627, 7.953], [6.433, 8.218, 10.794], [10.091, 1.973, 8.547], [9.051, 7.146, 9.92], [4.256, 4.152, 9.644], [7.318, 10.379, 5.491], [6.959, 1.022, 9.73], [2.851, 4.459, 10.35], [4.589, 4.985, 16.423], [7.854, 5.862, 6.206], [1.434, 7.113, 6.189], [0.804, 0.308, 15.426], [2.903, 8.49, 9.871], [1.994, 0.681, 5.923], [9.397, 4.352, 7.577], [0.871, 9.198, 15.776], [1.907, 1.483, 14.964], [1.295, 2.882, 12.152], [1.656, 8.344, 14.613], [6.953, 9.199, 11.974], [5.011, 2.874, 6.288], [5.503, 6.865, 5.988], [4.252, 7.87, 5.996], [9.612, 8.611, 10.109], [7.498, 7.025, 10.504], [0.967, 1.884, 10.852], [9.069, 6.907, 8.302], [4.816, 9.271, 5.28], [0.921, 6.374, 12.941], [5.005, 7.509, 11.236], [10.147, 5.549, 12.305], [2.5, 8.381, 8.344], [2.096, 2.129, 6.679], [8.59, 2.023, 6.481], [3.393, 7.509, 11.04], [5.71, 4.23, 5.707], [5.738, 3.947, 8.972], [1.233, 7.965, 13.074], [0.099, 3.965, 12.327], [6.491, 2.001, 10.928], [2.698, 8.125, 12.36], [1.685, 7.072, 7.808], [0.053, 6.23, 6.07], [9.991, 10.393, 6.197], [1.025, 9.971, 6.422], [8.888, 5.839, 13.256], [6.66, 10.376, 8.659], [6.28, 5.552, 6.494], [3.852, 8.416, 7.463], [5.303, 1.534, 5.406], [3.381, 3.003, 6.254], [5.571, 2.79, 7.833], [1.128, 8.597, 5.594], [1.835, 2.771, 15.948], [5.718, 0.02, 5.854], [2.946, 6.941, 5.503], [1.915, 4.693, 20.991], [10.536, 0.618, 20.498], [7.049, 8.518, 22.787], [6.737, 4.616, 18.614], [0.898, 4.154, 18.336], [7.047, 3.272, 22.788], [7.745, 6.902, 18.463], [8.8, 2.946, 24.599], [8.799, 8.197, 24.6], [5.297, 4.386, 23.082], [1.782, 9.804, 20.858], [-0.046, 8.858, 12.791], [10.79, 3.808, 20.152], [10.548, 8.52, 22.784], [1.806, 0.503, 24.547], [8.798, 9.634, 23.074], [8.798, 8.414, 19.313], [5.396, 3.214, 19.194], [7.341, 5.813, 20.369], [10.551, 0.545, 22.593], [5.3, 0.503, 24.546], [3.545, 3.273, 22.789], [9.647, 2.182, 19.839], [6.897, 9.448, 19.051], [5.3, 9.633, 23.075], [5.029, 1.829, 20.63], [1.796, 2.943, 24.607], [3.547, -0.432, 18.861], [10.422, -0.579, 18.907], [7.048, 5.796, 22.597], [3.548, 7.049, 24.178], [8.708, -0.394, 20.866], [3.548, 1.796, 24.174], [6.241, 6.024, 17.18], [10.549, 1.799, 24.175], [1.704, 1.944, 20.385], [2.769, 4.093, 17.205], [1.794, 8.196, 24.601], [1.798, 4.384, 23.081], [1.629, 8.716, 18.953], [2.046, 5.892, 16.569], [3.551, 0.55, 22.586], [6.842, 1.788, 18.892], [3.671, 5.749, 20.518], [5.294, 2.944, 24.602], [5.016, 8.514, 19.253], [3.346, 0.777, 20.528], [10.551, 3.268, 22.788], [8.791, 0.506, 24.544], [3.093, 7.485, 19.635], [1.804, 5.756, 24.55], [1.797, 9.636, 23.073], [8.925, 4.579, 20.814], [3.553, 5.799, 22.594], [3.547, 8.524, 22.792], [10.548, 5.795, 22.597], [8.8, 5.755, 24.552], [10.636, 7.373, 18.834], [6.825, 0.507, 20.38], [7.046, 0.546, 22.588], [5.3, 8.193, 24.6], [7.049, 7.047, 24.179], [1.932, 8.96, 17.002], [5.499, 6.915, 20.283], [10.549, 7.052, 24.176], [5.175, 9.814, 20.932], [5.092, 7.696, 17.408], [7.046, 1.798, 24.172], [8.8, 4.385, 23.079], [5.298, 5.753, 24.556], [7.23, 6.22, 15.584], [5.392, 4.504, 20.937], [9.189, 2.094, 16.921], [5.766, 0.388, 13.09], [4.077, 2.399, 17.816], [1.452, 1.946, 13.452], [3.746, 4.595, 18.943], [10.324, 6.103, 16.977], [3.6, 7.053, 15.572], [9.408, 10.295, 11.38], [8.49, 7.384, 20.862], [2.849, 6.034, 10.695], [8.322, 7.747, 14.26], [5.002, 1.578, 11.41], [4.608, 0.524, 16.801], [6.136, 4.728, 13.075], [9.956, 8.468, 16.048]]}, "run_times": ["melt and quench of 2 cells with the learned potential PET-MAD, 64 runs (159 atoms): 3,173 to 6,071 s each on 4 vCPUs (AMD EPYC).", "r²SCAN relaxation, 127 runs (159 atoms): 117 to 1,198 s each on 16 vCPUs (AMD EPYC, Intel Xeon).", "HSE06 single point, 4 runs (159 atoms): 474 to 796 s each on 16 vCPUs (AMD EPYC, Intel Xeon)."]}